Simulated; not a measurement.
{"formula": "FeTiO3", "space_group": "R-3", "property": "how the gap and the moments change with volume and pressure", "method": {"name": "a calculation under pressure, starting from the crystal as relaxed in vdW-DF2", "program": "VASP 6.6.1", "run_in": "vdW-DF2", "as_run": ["VASP calculated the response to pressure, in vdW-DF2."], "in_general": "The crystal is held at 2% less and more volume, or 1% if its gap is narrow, with its shape and atoms relaxed, in the ground state's own method and magnetic order. The gap is that method's own, and not a hybrid's. No slope counts where the two sides differ widely, as when another band edge or spin state takes over. Our DFT code or VASP gives each cell's forces, stress, moments and levels. Our DFT code relaxes the atoms, and our own scripts do so for VASP, whose stress they correct for its cutoff. They also choose the cells and take differences.", "caveats": ["The ground state's runs didn't search the filling of the open d or f shell, so a state of lower energy, perhaps with a gap, may have been missed."]}, "structure": {"cell": {"a": 5.162, "c": 14.489}, "sites": [["Fe", "6c", 0, 0, 0.1475], ["Ti", "6c", 0, 0, 0.3543], ["O", "18f", 0.0139, 0.3664, 0.9215]], "relaxed_in": "vdW-DF2", "starting_structure": "a measured one from the Crystallography Open Database"}, "values": {"gap's_slope_with_the_logarithm_of_the_volume_in_eV": null, "gap's_slope_with_pressure_in_meV_per_GPa": null, "least_direct_gap's_slope_with_the_logarithm_of_the_volume_in_eV": null, "growth_of_the_moments_for_1%_more_volume_in_%": -0.01, "bulk_modulus_under_hydrostatic_pressure_in_GPa": 150}, "notes_on_the_results": {"notes": ["VASP calculated the response to pressure, in vdW-DF2.", "Under pressure: with 2% less and more volume (steps of 0.02 in ln V), and the shape and atoms relaxed, in the same magnetic order, the pressure changes by +3.14 and −2.84 GPa, which is a bulk modulus of 150 GPa. Each 1% of volume changes a by 0.25% and c by 0.47%.", "The integral of the spin density's size, which is 0.80 μB per atom, changes by +0.02% when squeezed and by −0.01% when stretched, so d ln m/d ln V is −0.01. The net moment doesn't change."]}, "run_times": {"this_calculation": ["The learned potential PET-OMat, finite-difference Hessian to precondition DFT's relaxation, 9 runs (20 atoms): 10 to 16 s each on 4 vCPUs (Intel Xeon), summing to 1.9 min.", "VASP, vdW-DF2 relaxation in a fixed cell, 9 runs (20 atoms, 420 k-points, spin-polarised): from 51 min (2 steps) to 2.7 h (4 steps) on 32 vCPUs, summing to 16 h.", "Together these used 512 vCPU-hours."]}}